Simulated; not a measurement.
{"formula": "Y3AgSiS7", "space_group": "P6_3", "property": "refractive index and optical absorption", "method": {"name": "r²SCAN by independent particles, moved to HSE06's gap, without excitons, local fields, phonons or spin–orbit coupling", "program": "dft", "known_error": "In our tests on 54 crystals with direct gaps over 1.2 eV, it missed the refractive index measured below the gap by 3% on average, while Abbe numbers were about a quarter too high, and absorption near the edge was often only half the measured."}, "notes": ["The onsets share the error of HSE06's gap. In our tests on 80 compounds of Cu or Ag, HSE06 missed the measured gap by 0.35 eV on average, and was usually too narrow.", "Coordinates of k are in the reciprocal axes of the conventional cell.", "The remaining notes are on the crystal's structure and ground state.", "r²SCAN puts Cu's and Ag's filled d levels too high, so such a compound's gap is typically 0.6 to 1.1 eV too narrow, and can close."], "values": {"refractive_index_at_long_wavelengths": 2.57, "electronic_permittivity": 6.62, "refractive_index_at_589_nm": 2.72, "refractive_index_at_589_nm_by_polarisation": {"across c": 2.74, "along c": 2.69}, "birefringence_at_long_wavelengths": 0.037, "birefringence_at_589_nm": 0.051, "abbe_number": 14, "onset_of_direct_absorption_at_1_per_μm_eV": 3.29, "onset_above_band_gap_eV": 0.5, "onset_of_direct_absorption_at_10_per_μm_eV": 3.83, "direct_absorption_at_589_nm_per_μm": 0, "efficiency_of_an_ideal_solar_cell_0.5_μm_thick_by_direct_absorption_percent": 2.4}, "structure": {"cell": {"a": 10.05, "c": 5.665}, "sites": [["Ag", "2a", 0, 0, 0], ["Y", "6c", 0.1284, 0.361, 0.431], ["Si", "2b", "1/3", "2/3", 0.8389], ["S", "2b", "1/3", "2/3", 0.2097], ["S", "6c", 0.0994, 0.2731, 0.9568], ["S", "6c", 0.1106, 0.5865, 0.689]], "relaxed_in": "r²SCAN", "starting_structure": "a guess, made by putting other elements into another crystal's structure, and relaxing or resizing it with learned potentials"}, "ground_state": {"method": "r²SCAN", "program": "dft", "energy_above_hull_meV_per_atom": 11, "magnetic_order": "none"}, "notes_on_the_results": {"notes": ["Every transition is moved up by 0.59 eV, which makes the least direct gap 3.00 eV, as in HSE06. The band gap in HSE06 is 2.78 eV, and without phonons nothing is absorbed between the two.", "The transition across r²SCAN's least direct gap, at a point near k = (0.33, 0.22, 0), is weak: its Kane energy 2|p|²/m is 0.02 eV, as a mean over polarisations (0.02 across c and 0.01 along c). The first transition at that point whose mean Kane energy is 1 eV or more lies 1.27 eV higher.", "Some polarisation reaches 1 per μm at 3.27 eV, and at 3.44 eV all of them do, a spread of 0.17 eV. By axis, it is first reached at 3.27 eV across c and 3.44 eV along c.", "Up to 10 eV, the mean ε₂, smoothed, has a peak of 11 at 5.8 eV.", "Sunlight (AM1.5G) offers 3.2 mA/cm² above the band gap of 2.78 eV, of which a film 500 nm thick on a mirror, with no reflection at its front, absorbs 1.1 by direct transitions. With only the radiative loss of a perfect absorber with that gap, a film's efficiency would be 2.4%."]}, "run_times": {"this_property": ["HSE06 single point with band energies (24 atoms, 36 k-points, bands at 4 k-points): 71 s on 16 vCPUs (AMD EPYC).", "r²SCAN single point with independent-particle optics, 2 runs (24 atoms, 45 k-points): 44 s (1 k-point for the optics, 69 empty bands) and 11 min (125 empty bands) on 4 vCPUs (AMD EPYC).", "Together these used 67 vCPU-minutes."]}}